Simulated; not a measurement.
{"formula": "MgTe", "space_group": "P6_3mc", "property": "point defect", "of": {"defect": "Ni on Mg's site"}, "method": {"name": "HSE06 supercell at one k-point, with the atoms held where r²SCAN+rVV10 left them after a search in PBEsol, and corrected for its size", "program": "VASP 6.6.1, with our DFT code for the band gap and the permittivities, and pydefect 0.10.1 for the correction", "known_error": "Twelve levels of V to Ni in five semiconductors, none an oxide or halide, lay 0.2 eV too near the valence band on average and up to 0.75."}, "notes": ["Charges from +4 to −2 were calculated, in a supercell of 48 atoms whose images lie 11.8 Å apart. There, at one mean-value k-point, away from Γ, VASP relaxed 31 defect structures with PBEsol, and then, with r²SCAN+rVV10, the best at each charge that the defect held. A relaxation stops, often at its first step in the second functional, once it is predicted to gain under 4 meV more in the first or 8 meV in the second, and that gain is counted. One that runs out of steps may have up to 50 meV left. The size correction (after Kumagai and Oba) uses a static permittivity of 7.1 to 7.5 by axis.", "Where Ni has a partly filled d or f shell, its levels are less sure, since its structures and spins are r²SCAN's, and a hybrid too can misplace such a shell.", "An electron that might trap itself beside it wasn't sought. Only the nearest neighbours are listed, so longer bonds may be left out.", "The remaining notes are on the crystal's structure and ground state.", "The gap in r²SCAN+rVV10 is typically 20 to 30% too narrow, by our tests.", "With spin–orbit coupling a gap in r²SCAN+rVV10 is usually too narrow, so it needn't be nearer the real one than the gap without."], "caution": "Some of these results are doubtful; see the notes after them.", "structure": {"cell": {"a": 4.559, "c": 7.426}, "sites": [["Mg", "2b", "1/3", "2/3", 0], ["Te", "2b", "1/3", "2/3", 0.3762]], "relaxed_in": "r²SCAN+rVV10", "starting_structure": "a measured one from the Crystallography Open Database"}, "values": {"host_band_gap_eV": 3.38, "stable_charges": [0, -1], "transition_levels": [{"charges": "0/-1", "above_valence_band_eV": 1.85, "below_conduction_band_eV": 1.52}]}, "ground_state": {"method": "r²SCAN+rVV10", "program": "our DFT code", "energy_above_hull_meV_per_atom": 0, "magnetic_order": "none"}, "notes_on_the_results": {"notes": ["VASP then ran HSE06 on four of the defect's structures and on the perfect cell, with the atoms held. Those are the states that were stable in r²SCAN or might become so, and the hybrid hasn't tested any other charge. The valence-band top is the perfect cell's highest level, moved by r²SCAN's step from its k-point to the true top, and the gap of 3.4 eV is HSE06's by our DFT code. These values leave out spin–orbit coupling, which narrows the ground state's gap by 0.26 eV.", "As the Fermi level rises through the gap, the defect's charge goes from 0 to −1. (0/−1) lies 1.85 eV above the valence-band top and 1.52 eV below the conduction-band bottom. No positive state was found to be stable in the gap (though the crossing (+1/0) lies only 0.08 eV inside the valence band).", "Counting from the valence-band top, the study from r²SCAN+rVV10's energies, in the same gap, has (+1/0) at 0.40 eV; (0/−1) at 2.01 eV.", "At a charge of 0, with two unpaired electrons and 89% of the atoms' spin on one Ni, it has 4 Te at 2.60 to 2.63 Å, where Mg had 4 Te at 2.79 Å. At a charge of −1, with one unpaired electron and 99% of the atoms' spin on one Ni, it has 4 Te at 2.61 Å, where Mg had 4 Te at 2.79 Å.", "HSE06 often makes so wide a gap too narrow, by a few tenths of an eV or, in the widest, by over 2 eV, so levels may lie further from one edge or both than is given, and one just inside the true gap may be missed."]}, "run_times": {"this_property": ["Our DFT code, r²SCAN single point, 2 runs (4 atoms): 2 s (75 k-points) and 3 s (320 k-points) on 4 vCPUs (AMD EPYC).", "Our DFT code, r²SCAN single point with band energies, 3 runs (4 atoms): from 2 s (75 k-points, bands at 3 k-points) to 5 s (75 k-points, bands at 60 k-points) on 4 vCPUs (AMD EPYC), summing to 10 s.", "Our DFT code, HSE06 single point with band energies (4 atoms, 48 k-points, bands at 3 k-points): 14 s on 16 vCPUs (Intel Xeon).", "Our DFT code, r²SCAN DFPT Γ-point phonons, permittivity and Born charges with their ground state (4 atoms, 75 k-points, 600-point k-mesh for the field's response in a reduced basis): 68 s on 4 vCPUs (AMD EPYC).", "pydefect, finite-size charge corrections, 38 runs: 2 to 3 s each on 4 vCPUs, summing to 78 s.", "Its runs, timed or not, include those on the perfect crystal, and the semilocal search for the defect's structures."]}}